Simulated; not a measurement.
{"material": "amorphous SiO₂/largely crystalline HfO₂ with an oxide layer of 75% Y and 25% Nb", "family": "dipole layers between amorphous silica and largely crystalline hafnia", "design": {"dopant": "Nb", "codopant": "Y", "share": 75}, "added_cations_1e14_per_cm2": {"Nb": 1.81, "Y": 5.44}, "method": "Learned potentials made this structure. NEP89 quenched the two films, and PET-MAD relaxed them, and then, with every mass set to 25 u, melted the middle of the stack at 5000 K, held it at 3200 K for 4.5 ps, cooled it to 1400 K in 9 ps and then to 100 K, and relaxed it. r²SCAN at 500 eV (PAW, Γ point, dipole correction) then relaxed it for up to 12 steps, towards 0.12 eV/Å. Atoms tagged 0 stayed where the potentials put them, and those tagged 2 moved as one body. The undoped stacks' and crystalline oxides' values were calculated beforehand in the DFT code, with the same PAW files. A threshold shift is the vacuum step of a blank, which is the same stack with a layer of HfO₂, less this stack's.", "check_against_measurements": "This method missed its check: for six elements, differences between mean shifts were 0.32 V off, where 0.25 was allowed and predicting no change gives 0.44. That supports a large change's direction, and not its size. The other quantities are unchecked. No measured shift was compared for Nb. Measured with Y alone, in other stacks: −0.14 V for 0.1 nm of its oxide, and −0.22 V for 0.7 nm (Zheng et al., IEEE Transactions on Electron Devices, 2022).", "limits": "There is no silicon channel, gate metal or fixed charge, and the layer was put at the interface by hand. The potentials have no explicit long-range electrostatics. PET-MAD's energies favour large dipoles more than r²SCAN's do, so it probably exaggerates differences between layers. The slab's free faces can set its gap. The melt's height is fixed by an assumed volume for each oxide, which the added thickness mostly repeats.", "note": "This is one small glass. Its step scatters from glass to glass by 0.6 to 1.2 V, depending on the layer, so only the mean of many is a prediction. A state's shares are as the DFT code divides it among the atoms, and another division would give other shares.", "zero_of_the_shifts": "The blank only adds HfO₂ to HfO₂, which should shift nothing, yet its vacuum step lies 0.26 ± 0.05 V from that of the stack with no layer, for an unknown cause. So the zero of these shifts is unsure by about that much, and those from the blank were mostly more negative than the measured ones.", "threshold_shift_of_all_cells_V": {"mean": -0.374, "standard_error": 0.071, "cells": 128, "mean_from_the_stack_with_no_layer": -0.109}, "r2SCAN": {"vacuum_step_hafnia_less_silica_eV": 0.587, "slab_gap_eV": 3.404, "highest_filled_state_shares": {"Si": 0.0, "O": 0.95, "Hf": 0.05, "Y": 0.0, "Nb": 0.0}, "lowest_empty_state_shares": {"Si": 0.01, "O": 0.33, "Hf": 0.01, "Y": 0.04, "Nb": 0.62}, "threshold_shift_V": -0.983, "largest_force_left_eV_per_angstrom": 0.115, "dopants": {"Nb": {"effective_coordination_number": 4.81, "oxygen_bond_angstrom": 1.943, "share_of_its_oxygens_on_Si": 0.18, "share_of_its_oxygens_on_Hf": 0.45}, "Y": {"effective_coordination_number": 4.96, "oxygen_bond_angstrom": 2.243, "share_of_its_oxygens_on_Si": 0.36, "share_of_its_oxygens_on_Hf": 0.6}}, "Si_O_Si_bridges": 43, "oxygens_on_one_Si": 10, "O_O_bonds": 0}, "structure_from_the_learned_potentials": {"cell_angstrom": [10.5, 10.5, 30.0], "elements": "Si O O Si Si Si Si O O Si Si O Si O O O O O O Si O O Si O O O O Si O Si O Si O O O O O O Si O O O Si O Si O Si Si O Si O Si Si O O Si O O O O O O O Si O Si O O O O O O O O O O Hf O O O O O O Hf Hf O Hf Hf Hf Hf O Hf O O Hf Hf Hf O O O O O O Hf Hf O O O O O O O Hf O O Hf O O O O O Hf O Hf O O O O O O O Hf O Hf O Hf Hf O O O Hf O Hf Hf O O O O Y Y O Y Y O O O Nb Y Y O O O O O O Nb", "tags": "1110011111001010100011011001101010001010101110000111001010011011011101011112112112111111121112112111212211211121221112212111221212211211211122111111111111111111111111", "positions_angstrom": [[0.095, 0.691, 12.477], [4.82, 4.948, 10.409], [3.957, 7.353, 10.607], [3.596, 3.694, 6.429], [5.059, 10.08, 8.249], [7.84, 2.083, 11.66], [4.926, 6.254, 11.386], [0.62, 7.604, 14.938], [9.38, 1.518, 11.792], [2.343, 7.358, 10.897], [6.963, 6.134, 8.016], [6.933, 4.547, 8.307], [10.29, 8.967, 10.533], [4.485, 0.013, 5.039], [7.333, 2.698, 13.034], [4.47, 0.942, 7.553], [3.301, 2.843, 15.48], [0.477, 1.61, 7.696], [4.698, 9.013, 7.101], [1.615, 8.083, 6.888], [1.707, 3.417, 12.924], [10.235, 5.8, 9.15], [4.222, 6.594, 6.382], [10.456, 4.205, 11.255], [7.883, 3.332, 10.599], [10.227, 4.294, 7.038], [6.672, 10.283, 8.415], [5.758, 10.202, 11.102], [1.712, 1.068, 11.921], [5.058, 1.201, 6.036], [9.819, 3.637, 14.03], [3.952, 9.093, 5.637], [9.982, 10.197, 9.501], [4.401, 7.62, 5.101], [2.312, 8.982, 5.679], [0.42, 6.954, 6.815], [6.947, 9.118, 11.011], [8.428, 6.353, 7.314], [4.347, 3.61, 9.579], [5.656, 6.439, 7.124], [9.094, 7.83, 10.66], [4.059, 3.789, 7.977], [4.499, 2.356, 14.435], [3.194, 2.915, 10.542], [7.125, 3.205, 9.187], [4.502, 2.638, 5.585], [7.608, 0.792, 7.517], [0.862, 3.185, 7.513], [8.03, 2.126, 8.388], [7.468, 7.682, 10.638], [4.872, 9.884, 12.384], [0.747, 4.87, 9.996], [9.959, 5.845, 7.554], [2.048, 3.235, 6.413], [10.452, 9.643, 12.0], [10.395, 0.1, 7.95], [6.918, 7.166, 9.231], [1.39, 3.783, 8.94], [3.802, 5.15, 5.781], [4.688, 10.04, 9.825], [3.66, 7.624, 19.143], [8.996, 0.065, 7.087], [4.489, 6.163, 12.942], [2.622, 2.454, 11.976], [0.916, 9.347, 7.689], [0.291, 4.264, 12.851], [5.638, 2.651, 9.505], [6.702, 1.024, 11.204], [6.688, 1.162, 6.2], [1.917, 5.799, 10.642], [2.917, 7.122, 7.297], [6.566, 6.692, 11.657], [3.64, 10.43, 20.877], [4.136, 2.661, 20.763], [9.01, 9.962, 20.292], [6.79, 0.237, 24.961], [7.715, 3.312, 14.82], [0.215, 0.834, 14.047], [8.72, 6.013, 23.321], [0.012, 5.49, 19.693], [3.744, 9.683, 17.78], [9.984, 3.973, 22.58], [7.936, 4.327, 19.304], [10.054, 0.653, 18.853], [3.856, 0.844, 16.791], [1.676, 3.468, 20.328], [6.804, 2.685, 18.346], [5.072, 6.795, 20.527], [0.275, 2.342, 21.526], [5.318, 5.814, 23.831], [9.015, 7.223, 21.007], [5.646, 2.244, 22.009], [5.197, 6.266, 16.049], [3.631, 9.405, 23.789], [7.052, 10.229, 20.1], [10.366, 5.928, 21.97], [7.657, 7.592, 22.615], [9.04, 6.104, 17.496], [7.801, 1.248, 15.403], [5.074, 3.709, 17.938], [6.703, 4.815, 24.805], [5.586, 3.486, 14.899], [0.423, 7.514, 23.085], [5.55, 9.856, 23.771], [1.817, 6.447, 19.085], [6.556, 8.422, 20.991], [7.464, 2.68, 22.872], [6.273, 6.021, 22.018], [8.116, 3.457, 16.9], [3.715, 5.242, 20.291], [2.042, 2.476, 22.706], [3.896, 7.688, 21.767], [2.795, 0.548, 22.534], [6.116, 7.884, 23.941], [3.936, 2.211, 12.909], [8.242, 6.263, 19.232], [2.778, 4.987, 17.83], [6.436, 0.269, 22.154], [4.676, 4.1, 22.808], [6.314, 6.659, 18.876], [3.564, 6.545, 24.333], [2.952, 4.076, 21.912], [2.726, 5.437, 15.037], [2.569, 9.432, 19.559], [8.599, 9.271, 23.232], [9.943, 0.805, 22.676], [6.48, 1.781, 20.156], [8.955, 2.4, 24.911], [0.367, 4.346, 16.515], [1.891, 5.639, 22.299], [4.511, 1.291, 23.358], [3.32, 3.424, 19.099], [2.234, 0.347, 15.593], [8.233, 0.929, 23.792], [1.341, 7.461, 17.592], [10.303, 9.342, 21.895], [8.357, 4.056, 24.006], [1.307, 8.054, 20.459], [0.961, 0.479, 20.693], [9.777, 2.472, 19.798], [2.514, 7.672, 23.089], [1.509, 9.603, 22.837], [9.779, 3.862, 18.128], [4.093, 4.67, 16.327], [1.138, 10.086, 18.317], [0.568, 5.757, 13.342], [1.218, 8.251, 10.129], [2.78, 1.918, 18.005], [9.812, 5.857, 15.449], [5.211, 8.03, 17.438], [7.755, 5.428, 14.64], [3.195, 10.076, 13.568], [0.964, 2.366, 15.509], [3.26, 8.28, 14.869], [5.834, 1.231, 17.221], [6.632, 9.39, 18.335], [7.502, 10.374, 16.615], [6.192, 6.889, 14.262], [0.89, 9.231, 16.372], [4.729, 0.811, 14.823], [10.44, 2.005, 17.377], [8.042, 0.97, 18.35], [2.258, 7.924, 12.427], [6.623, 8.834, 15.71], [9.28, 9.781, 16.91], [2.188, 6.928, 14.128]]}, "structure_after_r2SCAN": {"cell_angstrom": [10.5, 10.5, 30.0], "elements": "Si O O Si Si Si Si O O Si Si O Si O O O O O O Si O O Si O O O O Si O Si O Si O O O O O O Si O O O Si O Si O Si Si O Si O Si Si O O Si O O O O O O O Si O Si O O O O O O O O O O Hf O O O O O O Hf Hf O Hf Hf Hf Hf O Hf O O Hf Hf Hf O O O O O O Hf Hf O O O O O O O Hf O O Hf O O O O O Hf O Hf O O O O O O O Hf O Hf O Hf Hf O O O Hf O Hf Hf O O O O Y Y O Y Y O O O Nb Y Y O O O O O O Nb", "tags": "1110011111001010100011011001101010001010101110000111001010011011011101011112112112111111121112112111212211211121221112212111221212211211211122111111111111111111111111", "positions_angstrom": [[0.144, 0.691, 12.431], [4.873, 4.942, 10.398], [3.988, 7.326, 10.602], [3.596, 3.694, 6.429], [5.059, 10.08, 8.249], [7.87, 2.06, 11.65], [4.966, 6.241, 11.392], [0.649, 7.551, 14.953], [9.409, 1.492, 11.744], [2.373, 7.339, 10.902], [6.963, 6.134, 8.016], [6.933, 4.547, 8.307], [10.325, 8.954, 10.527], [4.485, 0.013, 5.039], [7.404, 2.652, 13.039], [4.47, 0.942, 7.553], [3.357, 2.798, 15.444], [0.477, 1.61, 7.696], [4.698, 9.013, 7.101], [1.615, 8.083, 6.888], [1.757, 3.405, 12.903], [10.239, 5.794, 9.15], [4.222, 6.594, 6.382], [10.475, 4.194, 11.26], [7.89, 3.326, 10.6], [10.227, 4.294, 7.038], [6.672, 10.283, 8.415], [5.769, 10.193, 11.103], [1.729, 1.078, 11.831], [5.058, 1.201, 6.036], [9.882, 3.602, 14.039], [3.952, 9.093, 5.637], [10.0, 10.185, 9.495], [4.401, 7.62, 5.101], [2.312, 8.982, 5.679], [0.42, 6.954, 6.815], [6.956, 9.109, 10.993], [8.428, 6.353, 7.314], [4.37, 3.614, 9.576], [5.656, 6.439, 7.124], [9.116, 7.831, 10.658], [4.059, 3.789, 7.977], [4.554, 2.305, 14.408], [3.22, 2.926, 10.526], [7.131, 3.205, 9.191], [4.502, 2.638, 5.585], [7.608, 0.792, 7.517], [0.862, 3.185, 7.513], [8.03, 2.126, 8.388], [7.489, 7.678, 10.631], [4.871, 9.872, 12.368], [0.755, 4.867, 10.002], [9.959, 5.845, 7.554], [2.048, 3.235, 6.413], [10.497, 9.632, 11.986], [10.395, 0.1, 7.95], [6.929, 7.172, 9.22], [1.39, 3.783, 8.94], [3.802, 5.15, 5.781], [4.694, 10.036, 9.821], [3.743, 7.53, 19.132], [8.996, 0.065, 7.087], [4.542, 6.142, 12.943], [2.656, 2.44, 11.955], [0.916, 9.347, 7.689], [0.337, 4.238, 12.857], [5.646, 2.638, 9.487], [6.719, 1.015, 11.186], [6.688, 1.162, 6.2], [1.939, 5.787, 10.626], [2.917, 7.122, 7.297], [6.609, 6.675, 11.64], [3.722, 10.308, 20.866], [4.207, 2.549, 20.746], [9.077, 9.851, 20.277], [6.856, 0.111, 24.95], [7.78, 3.254, 14.84], [0.318, 0.839, 13.992], [8.786, 5.887, 23.31], [0.081, 5.379, 19.663], [3.796, 9.594, 17.745], [10.05, 3.847, 22.569], [8.009, 4.235, 19.302], [10.12, 0.561, 18.862], [3.94, 0.763, 16.779], [1.744, 3.345, 20.307], [6.881, 2.593, 18.351], [5.139, 6.677, 20.519], [0.342, 2.219, 21.537], [5.384, 5.687, 23.82], [9.106, 7.118, 21.008], [5.707, 2.128, 22.005], [5.245, 6.198, 16.03], [3.697, 9.278, 23.778], [7.122, 10.123, 20.097], [10.431, 5.8, 21.98], [7.723, 7.465, 22.604], [9.075, 6.056, 17.501], [7.872, 1.173, 15.389], [5.152, 3.606, 17.913], [6.769, 4.688, 24.794], [5.654, 3.419, 14.88], [0.489, 7.388, 23.074], [5.616, 9.73, 23.76], [1.892, 6.35, 19.085], [6.635, 8.304, 20.965], [7.53, 2.554, 22.86], [6.34, 5.898, 21.996], [8.199, 3.37, 16.902], [3.787, 5.128, 20.291], [2.108, 2.35, 22.695], [3.959, 7.563, 21.752], [2.861, 0.422, 22.522], [6.182, 7.758, 23.93], [3.965, 2.17, 12.884], [8.302, 6.175, 19.239], [2.871, 4.907, 17.828], [6.502, 0.143, 22.143], [4.742, 3.974, 22.797], [6.379, 6.558, 18.859], [3.63, 6.418, 24.322], [3.018, 3.953, 21.91], [2.775, 5.401, 15.047], [2.641, 9.331, 19.546], [8.665, 9.144, 23.221], [10.009, 0.679, 22.665], [6.557, 1.673, 20.149], [9.021, 2.274, 24.899], [0.435, 4.274, 16.545], [1.957, 5.513, 22.288], [4.577, 1.164, 23.346], [3.39, 3.328, 19.094], [2.29, 0.296, 15.586], [8.298, 0.803, 23.781], [1.419, 7.37, 17.596], [10.369, 9.211, 21.893], [8.423, 3.93, 23.995], [1.388, 7.945, 20.44], [1.039, 0.374, 20.689], [9.826, 2.364, 19.818], [2.58, 7.546, 23.078], [1.575, 9.477, 22.826], [9.863, 3.764, 18.164], [4.158, 4.594, 16.323], [1.207, 10.0, 18.327], [0.621, 5.733, 13.328], [1.256, 8.242, 10.12], [2.855, 1.85, 17.955], [9.878, 5.795, 15.495], [5.28, 7.937, 17.448], [7.824, 5.371, 14.659], [3.192, 10.052, 13.581], [1.034, 2.304, 15.542], [3.277, 8.253, 14.863], [5.914, 1.14, 17.194], [6.697, 9.317, 18.313], [7.575, 10.293, 16.598], [6.282, 6.842, 14.289], [0.986, 9.159, 16.393], [4.769, 0.758, 14.79], [10.527, 1.922, 17.402], [8.115, 0.889, 18.332], [2.28, 7.886, 12.428], [6.695, 8.751, 15.691], [9.357, 9.71, 16.886], [2.218, 6.88, 14.144]]}, "run_times": ["melt and quench of 2 cells with the learned potential PET-MAD, 64 runs (166 atoms): 2,129 to 5,341 s each on 4 vCPUs (AMD EPYC, Intel Xeon).", "r²SCAN relaxation, 128 runs (166 atoms): 112 to 781 s each on 16 vCPUs (AMD EPYC, Intel Xeon).", "HSE06 single point, 4 runs (166 atoms): 390 to 720 s each on 16 vCPUs (AMD EPYC, Intel Xeon)."]}